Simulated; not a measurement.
{"formula": "Ag2CdIBr3", "space_group": "P1", "property": "effective masses", "method": {"name": "r²SCAN+rVV10 without spin–orbit coupling or phonons, as the bare bands' conductivity masses, averaged over each edge's carriers at 300 K", "program": "The DFT code and BoltzTraP2 26.3.1", "known_error": "In our tests against HSE06 with spin–orbit coupling, r²SCAN's mean masses were 8% off for the electrons of 12 semiconductors and 13% off for the holes of nine, which were mostly too light."}, "notes": ["A carrier's mass is the harmonic mean over directions.", "The distance to the next band is the least at one k-point, among the states within 0.1 eV of the edge.", "Spin–orbit coupling on its heavy atoms can change the masses markedly.", "The remaining notes are on the crystal's structure and ground state.", "r²SCAN+rVV10 puts Cu's and Ag's filled d levels too high, so such a compound's gap is typically 1 to 2 eV too narrow, and can close.", "With spin–orbit coupling a gap in r²SCAN+rVV10 is usually too narrow, so it needn't be nearer the real one than the gap without."], "values": {"electron_mass_mₑ": 0.28, "electron_masses_by_direction_mₑ": {"at 15° from c": 0.26, "across that direction": 0.29}, "electron_density_of_states_mass_mₑ": 0.27, "effective_density_of_conduction_states_at_300_K_per_cm3": 3.6e+18, "conduction_bottom_at": "Γ", "distance_to_the_next_conduction_band_eV": 2.43, "hole_mass_mₑ": 1.2, "hole_masses_by_direction_mₑ": {"at 19° from c": 0.57, "at 22° from the normal to the bc plane": 2.3, "at 22° from [1−10]": 3.6}, "hole_density_of_states_mass_mₑ": 1.7, "effective_density_of_valence_states_at_300_K_per_cm3": 5.4e+19, "valence_top_at": "Γ", "distance_to_the_next_valence_band_eV": 0.02}, "structure": {"cell": {"a": 6.114, "b": 6.063, "c": 7.404, "alpha": 114.28, "beta": 114.93, "gamma": 90.18}, "sites": [["Ag", "1a", 0, 0, 0], ["Ag", "1a", 0.2512, 0.7408, 0.4913], ["Cd", "1a", 0.498, 0.5081, 0.9961], ["I", "1a", 0.642, 0.1481, 0.7129], ["Br", "1a", 0.1069, 0.6027, 0.7316], ["Br", "1a", 0.4114, 0.3689, 0.2547], ["Br", "1a", 0.8632, 0.8993, 0.2614]], "relaxed_in": "r²SCAN+rVV10", "starting_structure": "a calculated one from the Open Quantum Materials Database"}, "ground_state": {"method": "r²SCAN+rVV10", "program": "dft", "energy_above_hull_meV_per_atom": 73, "magnetic_order": "none"}, "run_times": {"this_property": ["r²SCAN+rVV10 single point with band energies, 5 runs (7 atoms, 48 k-points): from 15 s (bands at 148 k-points) to 20 s (bands at 320 k-points) on 16 vCPUs (Intel Xeon), summing to 88 s.", "BoltzTraP2, band interpolation and Boltzmann transport (7 atoms, 4 bands, 689 irreducible k-points): 11 s on 4 vCPUs (Intel Xeon).", "Together these used 24 vCPU-minutes."]}}